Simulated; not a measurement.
{"formula": "Hf2SnC", "space_group": "P6_3/mmc", "property": "relaxed structure and ground state", "method": {"name": "LDA", "program": "dft", "in_general": "The crystal is relaxed with density functional theory in a plane-wave PAW code, using LDA, the local density approximation, with spin. DFT starts from a learned potential's guess (PET-MAD or PET-OMat) where that lies near the starting structure, and from the starting structure too where the guess goes far. A few collinear magnetic orders are tried wherever a moment survives, and the relaxation keeps the starting symmetry unless such an order lowers it. All this is at 0 K, for perfectly ordered crystals, without zero-point energy, spin–orbit coupling, a Hubbard U or long-range dispersion forces.", "caveats": ["Its PAW files were made for PBE, and in tests two programs' LDA formation energies typically differed by 0.01 eV per atom, and by 0.02 in oxides."]}, "values": {"volume_Å3_per_atom": 16.54, "density_g_per_cm3": 12.24, "formation_energy_eV_per_atom": -0.859, "band_gap_eV": 0.0, "magnetic_order": "none"}, "structure": {"cell": {"a": 3.273, "c": 14.259}, "sites": [["Hf", "4f", "1/3", "2/3", 0.5853], ["Sn", "2c", "1/3", "2/3", 0.25], ["C", "2a", 0, 0, 0]], "relaxed_in": "LDA", "starting_structure": "a calculated one from the Materials Project", "before_relaxation": {"space_group": "P6_3/mmc", "cell": {"a": 3.327, "c": 14.416}, "sites": [["Hf", "4f", "1/3", "2/3", 0.5844], ["Sn", "2c", "1/3", "2/3", 0.25], ["C", "2a", 0, 0, 0]]}}, "notes_on_the_results": {"notes": ["Relaxed Hf₂SnC: space group P6_3/mmc, 8 atoms in the primitive cell, 16.54 Å³ per atom, 12.24 g/cm³", "Neighbours: Hf has 3 C at 2.25 Å, 3 Sn at 3.01 Å and 9 Hf (3 at 3.08 and 6 at 3.27 Å). Sn has 6 Hf at 3.01 Å and 6 Sn at 3.27 Å [anticuboctahedron]. C has 6 Hf at 2.25 Å [CHf₆ octahedron, angles 87 to 93°].", "Formation energy: −0.859 eV per atom, from hcp Hf (space group P6_3/mmc), white Sn (space group I4_1/amd; LDA puts this form 18 meV per atom lower than grey Sn) and graphite (space group P6_3/mmc).", "Magnetism: no moments. No lower state came from starting with parallel spins.", "Band gap (LDA): none, so it is a metal. The density of states at the Fermi level, averaged over about 0.1 eV, is 0.39 per eV per atom."]}, "run_times": {"this_calculation": ["LDA single point, 5 runs (8 atoms): from 4 s (98 k-points, spin-polarised) to 8 s (900 k-points) on 4 vCPUs (AMD EPYC), summing to 26 s.", "LDA relaxation, 2 runs (8 atoms): 6 s (363 k-points, 4 steps) and 13 s (900 k-points, 5 steps) on 4 vCPUs (AMD EPYC).", "LDA single point with band energies (8 atoms, 432 k-points, bands at 150 k-points): 10 s on 4 vCPUs (AMD EPYC).", "Together these used 3.7 vCPU-minutes."]}}